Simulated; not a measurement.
{"formula": "SrAuCd", "space_group": "Pnma", "property": "Bader charges", "method": {"name": "r²SCAN, with Bader's analysis of the density", "program": "our DFT code", "known_error": "In our tests on over 100 crystals, our DFT code's and VASP's mean charges of an element differed by 0.01 e in the median, and by about 0.3 e at most, in perchlorates, where our DFT code's match a calculation with all the electrons."}, "notes": ["A Bader charge is not an oxidation state: in a salt it's usually smaller, and in an alloy it also counts how the atoms share the space.", "Our own script averages the atoms' charges, and gives any maximum of the density on a bond between two like atoms of a non-metal or metalloid to those atoms.", "Electrons between the atoms, as in an electride, count as an atom's unless the density has a maximum there.", "The values leave out spin–orbit coupling."], "values": {"mean_charges_e": {"Sr": 1.38, "Au": -1.29, "Cd": -0.09}, "mean_basin_volumes_Å3": {"Sr": 19.9, "Au": 32.9, "Cd": 25.4}}, "structure": {"cell": {"a": 7.711, "b": 4.547, "c": 8.925}, "sites": [["Sr", "4c", 0.0373, 0.25, 0.1843], ["Au", "4c", 0.2628, 0.25, 0.8774], ["Cd", "4c", 0.1438, 0.25, 0.5622]], "relaxed_in": "r²SCAN", "starting_structure": "a calculated one from the Materials Project"}, "ground_state": {"method": "r²SCAN", "program": "our DFT code", "energy_above_hull_meV_per_atom": 0, "magnetic_order": "none"}, "run_times": {"this_property": ["Our DFT code, r²SCAN single point with Bader charges (12 atoms, 320 k-points): 16 s on 16 vCPUs (AMD EPYC)."]}}